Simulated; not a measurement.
{"formula": "BaCa2Au6", "space_group": "Immm", "property": "plasma frequency and Fermi velocity", "method": {"name": "r²SCAN", "program": "The DFT code and BoltzTraP2 26.3.1", "known_error": "In our tests on 28 metals, its plasma frequencies missed the measured ones by 13% in the median and were mostly too high, most of all in the magnets Fe and FeSn, at 1.7 and 2.6 times the measured."}, "notes": ["BoltzTraP2 interpolated the bands from 1151 irreducible k-points. The sums over the Fermi surface are at 300 K, without spin–orbit coupling. The plasma frequency is Drude's, unscreened. All electrons are taken to have one mean free path λ, which isn't calculated. Correlations that make electrons heavier are left out."], "values": {"plasma_frequency_eV": 3.97, "rms_fermi_velocity_1e5_m_per_s": 7.63, "resistivity_times_mean_free_path_1e-16_ohm_m2": 24.6, "lowest_plasma_frequency_eV": 3.8, "highest_plasma_frequency_eV": 4.08, "resistivity_times_mean_free_path_along_best_axis_1e-16_ohm_m2": 23.6, "resistivity_times_mean_free_path_along_worst_axis_1e-16_ohm_m2": 26.2}, "structure": {"cell": {"a": 3.93, "b": 7.936, "c": 14.305}, "sites": [["Ba", "2a", 0, 0, 0], ["Ca", "4j", 0.5, 0, 0.3592], ["Au", "4h", 0, 0.1733, 0.5], ["Au", "8l", 0, 0.3007, 0.3193]], "relaxed_in": "r²SCAN", "starting_structure": "a calculated one from the Alexandria database"}, "ground_state": {"method": "r²SCAN", "program": "dft", "energy_above_hull_meV_per_atom": 73, "magnetic_order": "none"}, "notes_on_the_results": {"notes": ["The plasma frequency is 4.08 eV along b, 4.04 along c and 3.80 along a, with a root mean square of 3.97. On their own k-mesh, these sums have 0.26 states per eV and atom at the Fermi level.", "The resistivity times λ is 23.6 × 10⁻¹⁶ Ω m² along b, 24.3 along c and 26.2 along a, with a harmonic mean of 24.6."]}, "run_times": {"this_property": ["r²SCAN single point with band energies, 7 runs (9 atoms, 225 k-points): from 11 s (bands at 77 k-points) to 49 s (bands at 320 k-points) on 16 vCPUs, summing to 3.1 min.", "BoltzTraP2, band interpolation and Boltzmann transport, 4 runs (9 atoms, 4 bands): from 8 s (77 irreducible k-points) to 17 s (1,151 irreducible k-points) on 4 vCPUs (AMD EPYC), summing to 43 s.", "Together these used 53 vCPU-minutes."]}}